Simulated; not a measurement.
{"formula": "Fe2As3Se", "space_group": "Pm", "property": "Bader charges", "method": {"name": "r²SCAN, with Bader's analysis of the density", "program": "our DFT code", "known_error": "In our tests on over 100 crystals, our DFT code's and VASP's mean charges of an element differed by 0.01 e in the median, and by about 0.3 e at most, in perchlorates, where our DFT code's match a calculation with all the electrons."}, "notes": ["Sites are numbered by element in the order of the structure's list, and are given only where an element's atoms differ by 0.05 e or more.", "A Bader charge is not an oxidation state: in a salt it's usually smaller, and in an alloy it also counts how the atoms share the space.", "Our own script averages the atoms' charges, and gives any maximum of the density on a bond between two like atoms of a non-metal or metalloid to those atoms.", "Electrons between the atoms, as in an electride, count as an atom's unless the density has a maximum there.", "The remaining notes are on the crystal's structure and ground state.", "r²SCAN can give a metal moments that are too large, or that the real one lacks, and can choose the wrong order."], "values": {"mean_charges_e": {"Fe": 0.42, "As": -0.15, "Se": -0.4}, "charges_of_unlike_sites_e": {"Fe1": 0.45, "Fe2": 0.39, "As1": -0.19, "As2": -0.18, "As3": -0.07}, "mean_basin_volumes_Å3": {"Fe": 10.7, "As": 18.0, "Se": 19.0}}, "structure": {"cell": {"a": 5.117, "b": 3.106, "c": 5.933, "beta": 90.48}, "sites": [["Fe", "1a", 0, 0, 0], ["Fe", "1b", 0.4962, 0.5, 0.4976], ["As", "1a", 0.1813, 0, 0.6332], ["As", "1a", 0.8138, 0, 0.3638], ["As", "1b", 0.6925, 0.5, 0.8539], ["Se", "1b", 0.3145, 0.5, 0.1308]], "relaxed_in": "r²SCAN", "starting_structure": "a calculated one from the Open Quantum Materials Database"}, "ground_state": {"method": "r²SCAN", "program": "our DFT code", "energy_above_hull_meV_per_atom": 31, "magnetic_order": "ferrimagnetic"}, "run_times": {"this_property": ["Our DFT code, r²SCAN single point with Bader charges (6 atoms, 924 k-points, spin-polarised): 85 s on 16 vCPUs (AMD EPYC)."]}}